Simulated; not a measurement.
{"formula": "W2SeS3", "space_group": "Pm", "property": "vacancy", "of": {"defect": "S vacancy", "site": ["S", "1b", 0.3274, 0.5, 0.2443], "charge": 0}, "method": {"name": "r²SCAN+rVV10 supercell, relaxed in a fixed cell", "program": "dft", "known_error": "In 25 pure metals the vacancy's energy was 0.3 eV from the measured one on average and up to 1.1 eV off, and five vacancies other than O's in compounds with a gap were 0.2 to 1.1 eV too low; no alloy or metallic compound was checked, and of magnetic compounds only two oxides, whose O vacancies were 0.3 and 0.9 eV too high."}, "notes": ["It is in a supercell of 72 atoms that repeats every 11.7 Å.", "In the compound the chemical potential of S is at most its element's, and wherever it is lower, the vacancy costs less by as much.", "Only the neutral defect was calculated, though in a crystal with a gap a charged one may cost less.", "An element's sites are numbered in the order in which the structure lists them.", "The values leave out spin–orbit coupling.", "The remaining notes are on the crystal's structure and ground state.", "The gap in r²SCAN+rVV10 is typically 20 to 30% too narrow, by our tests.", "With spin–orbit coupling a gap in r²SCAN+rVV10 is usually too narrow, so it needn't be nearer the real one than the gap without."], "caution": "The crystal's structure or ground state is in some doubt; see the notes after the results.", "values": {"formation_energy_with_its_atom_put_in_its_element_eV": 3.23, "the_same_with_no_atom_moved_eV": 3.51, "element_as": "orthorhombic S₈ (space group Fddd)", "change_of_net_moment_muB": 0.0}, "structure": {"cell": {"a": 5.544, "b": 3.204, "c": 7.343, "beta": 120.31}, "sites": [["W", "1a", 0, 0, 0], ["W", "1b", 0.4943, 0.5, 0.9994], ["Se", "1a", 0.8442, 0, 0.2696], ["S", "1a", 0.5032, 0, 0.758], ["S", "1b", -0.0016, 0.5, 0.7539], ["S", "1b", 0.3274, 0.5, 0.2443]], "relaxed_in": "r²SCAN+rVV10", "starting_structure": "a calculated one from the Open Quantum Materials Database"}, "ground_state": {"method": "r²SCAN+rVV10", "program": "dft", "energy_above_hull_meV_per_atom": 3, "magnetic_order": "none"}, "notes_on_the_results": {"notes": ["Of the sites that DFT relaxed, the cheapest is S3.", "Relaxing moves the nearest atoms: 3 W by 0.02 Å inwards on average.", "The crystal's gap in r²SCAN+rVV10 is 1.12 eV, and the vacancy leaves 4.0 empty states in it, about 0.8 eV above the valence band. Its filled levels lie in the valence band or near it, so any electrons that it frees lie that low, which doesn't rule out a deep donor.", "A learned potential (PET-OMat) gave DFT its first guesses, and found no other low minimum by pushing the atoms around this vacancy. Also relaxed: S2, 0.04 eV higher (its largest move is W's 0.11 Å); S1, 0.15 eV higher (its largest move is Se's 0.11 Å).", "The remaining notes are on the crystal's structure and ground state.", "The crystal's relaxation moved far from the starting structure."]}, "run_times": {"this_property": ["The learned potential PET-OMat, relaxations of a supercell with a vacancy (71 atoms, 3 defect positions): 44 s on 16 vCPUs (AMD EPYC).", "r²SCAN+rVV10 relaxation in a fixed cell, 4 runs (4 k-points): from 29 s (72 atoms, 4 steps) to 45 s (71 atoms, 6 steps) on 16 vCPUs (AMD EPYC), summing to 2.7 min.", "r²SCAN+rVV10 single point, 12 runs (71 atoms): from 21 s (4 k-points) to 46 s (16 k-points) on 16 vCPUs (AMD EPYC), summing to 7.0 min.", "r²SCAN+rVV10 single point, 2 runs (6 atoms): 4 s (48 k-points) and 8 s (192 k-points) on 4 vCPUs (AMD EPYC).", "Together these used 2.8 vCPU-hours.", "Its runs, timed or not, include those on the perfect crystal, but not any shared ones behind its element's energy."]}}